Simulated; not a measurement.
{"formula": "Sc3Te2Se2", "space_group": "C2/m", "property": "relaxed structure and formation energy", "method": {"name": "r²SCAN+rVV10", "program": "dft", "known_error": "On compounds with a large volume per atom in our tests, it missed measured formation enthalpies by 0.06 eV per atom and volumes by 1.7% on average. Its competing phases and elements may have used one too. Put on one zero, their energies agreed within 0.13 meV per atom in nine of ten, but about one magnetic run in fifty ended in another state."}, "notes": ["A learned potential took the relaxation's first steps, and DFT finished it. No distortion of lower symmetry was looked for, except any that an order of spins or orbitals brings, so the crystal may be unstable against one.", "The values with spin–orbit coupling rest on a further run, with no atom moved. All the others leave it out.", "The hull is built from a list of measured and predicted phases of these elements, in the same method. Most of those were relaxed by a learned potential and then loosely by DFT, which in a few left the potential's cell as it was.", "In our tests the cohesive energies of 22 transition metals missed by 0.4 eV per atom on average, and a compound carries its elements' errors in proportion.", "The states at the Fermi level are averaged over about 0.1 eV.", "A label such as Sc1 counts that element's sites, in the structure's order.", "Our list of phases has no other structure of this formula, so none was compared."], "structure": {"cell": {"a": 13.019, "b": 3.906, "c": 6.976, "beta": 98.84}, "sites": [["Sc", "2a", 0, 0, 0], ["Sc", "4i", 0.2466, 0, 0.7597], ["Te", "4i", 0.1193, 0, 0.3804], ["Se", "4i", 0.3734, 0, 0.1122]], "relaxed_in": "r²SCAN+rVV10", "before_relaxation": {"source": "a calculated one from the Alexandria database", "space_group": "C2/m", "cell": {"a": 13.086, "b": 3.93, "c": 7.016, "beta": 99.04}, "sites": [["Sc", "2a", 0, 0, 0], ["Sc", "4i", 0.2478, 0, 0.7612], ["Te", "4i", 0.1191, 0, 0.381], ["Se", "4i", 0.3739, 0, 0.1143]]}}, "values": {"formation_energy_eV_per_atom": -1.702, "energy_above_hull_meV_per_atom": 15, "cohesive_energy_eV_per_atom": 5.0, "band_gap_eV": 0.0, "states_at_fermi_level_per_eV_per_atom": 0.32, "unenhanced_sommerfeld_coefficient_mJ_per_K2_per_mol_of_atoms": 0.77, "density_g_per_cm3": 5.19, "volume_Å3_per_atom": 25.04, "magnetic_order": "none", "formation_energy_with_spin_orbit_eV_per_atom": -1.697, "band_gap_with_spin_orbit_eV": 0.0, "states_at_fermi_level_with_spin_orbit_per_eV_per_atom": 0.33, "dimensions_of_bonding": 3, "is_polar": false, "nearest_neighbours_Å": {"Sc–Se": 2.74, "Sc–Te": 2.86}, "neighbours": {"Sc1": "4 Se at 2.75 Å and 2 Te at 2.86 Å [ScSe₄Te₂ octahedron]", "Sc2": "3 Se at 2.74 Å and 3 Te (2 at 2.89 and 1 at 2.90 Å) [ScSe₃Te₃ octahedron, angles 85 to 92°]", "Te": "4 Sc (1 at 2.86, 2 at 2.89 and 1 at 2.90 Å)", "Se": "5 Sc (3 at 2.74 and 2 at 2.75 Å)"}, "shortest_distances_of_other_pairs_Å": {"Sc–Sc": 3.84}, "lowest_mixture_of_other_formulas": [{"formula": "Sc3Se4", "space_group": "C2/m", "share_of_atoms": 0.5, "formation_energy_eV_per_atom": -1.98, "structure_is_by_analogy": true}, {"formula": "Sc3Te4", "space_group": "Pbam", "share_of_atoms": 0.5, "formation_energy_eV_per_atom": -1.455, "structure_is_by_analogy": true}], "energy_above_that_mixture_meV_per_atom": 15}, "notes_on_the_results": {"notes": ["The formation energy is relative to hcp Sc (ferromagnetic in r²SCAN+rVV10, unlike the real metal; the moments lower it by about 40 meV per atom), trigonal Te and trigonal Se.", "The relaxed crystal is itself among the listed phases, one from Alexandria.", "No lower state came from starting with parallel spins."]}, "run_times": {"relaxation_and_ground_state": ["The learned potential PET-MAD, first guess at the structure, which DFT may not use (7 atoms): 19 s on 4 vCPUs (AMD EPYC).", "r²SCAN+rVV10 single point, 2 runs (7 atoms): 7 s (200 k-points, light settings) and 9 s (60 k-points, spin-polarised) on 4 vCPUs (AMD EPYC).", "r²SCAN+rVV10 single point, 3 runs (7 atoms): from 5 s (200 k-points, spin-polarised, light settings) to 7 s (540 k-points) on 16 vCPUs (AMD EPYC), summing to 19 s.", "r²SCAN+rVV10 relaxation (7 atoms, 240 k-points, 5 steps): 10 s on 16 vCPUs (AMD EPYC).", "r²SCAN+rVV10 single point with band energies (7 atoms, 270 k-points, bands at 366 k-points): 10 s on 16 vCPUs (AMD EPYC).", "r²SCAN+rVV10 single point with density of states (7 atoms, 128 k-points, 1,024-point k-mesh for the density of states): 7 s on 16 vCPUs (AMD EPYC).", "r²SCAN+rVV10+SOC single point with density of states (7 atoms, 128 k-points, 1,024-point k-mesh for the density of states): 32 s on 16 vCPUs (AMD EPYC).", "Together these used 23 vCPU-minutes."]}}